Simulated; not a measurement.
{"formula": "Ca5Cd3Br16", "space_group": "Cm", "property": "orbital make-up of the electronic states", "method": {"name": "r²SCAN+rVV10, with Löwdin's projections of the states", "program": "our DFT code", "known_error": "In our tests on 61 crystals, our DFT code and VASP agreed within 0.05 eV on a centre and 1 point on a share nine times in ten, but another choice of orbitals often changes a share by 10 to 60% of itself, and typically moves a centre by 0.1 eV, or by 0.3 for an early metal's d and 0.7 for a metal's p."}, "notes": ["Our DFT code projects the states on free atoms' orbitals, made orthogonal by Löwdin's method, and our own script averages over energy, so counts and shares are approximate.", "A shell's centre is the mean energy of the middle 80% of its filled states, over all its element's atoms, and its marks are the means around their 10% and 90% points. Its count includes its share of the bonds, so a formally empty shell has one too.", "In our tests against measurement (in arXiv:1505.05245 and arXiv:2007.11150), r²SCAN put the d states of Zn and Cd 1.6 to 3.2 eV too high.", "Energies are from the valence-band top, and states are counted down to −17 eV. A shell may have gaps between its marks, so its centre is a mean and needn't be a level. Weight in a distant band can pull a mark far out, and the centre too.", "The shares of the highest filled and the lowest empty state are means over any states that are degenerate with them. Those within 0.3 eV can differ, since a flatter band nearby can outweigh that state.", "The empty d shell of Ca is projected on for the shares, and not for the counts.", "The d shell of Ca is wide enough to take in part of the neighbours' states, so its weight in the filled states can be too high.", "These states are calculated without spin–orbit coupling, which would split Br 4p.", "The remaining notes are on the crystal's structure and ground state.", "The gap of a halide in r²SCAN+rVV10 is typically 25 to 35% too narrow, by our tests."], "caution": "Some of these results are doubtful; see the notes after them.", "structure": {"cell": {"a": 14.147, "b": 8.183, "c": 13.015, "beta": 90.71}, "sites": [["Ca", "2a", 0, 0, 0], ["Ca", "2a", 0.1693, 0, 0.7381], ["Ca", "2a", 0.5017, 0, 0.2338], ["Ca", "4b", 0.4167, 0.2488, 0.4995], ["Cd", "2a", 0.6634, 0, 0.4977], ["Cd", "4b", 0.248, 0.2474, 0.9987], ["Br", "2a", 0.1726, 0, 0.1216], ["Br", "2a", 0.3294, 0, 0.8795], ["Br", "2a", 0.3393, 0, 0.3691], ["Br", "2a", 0.5055, 0, 0.6242], ["Br", "2a", 0.673, 0, 0.1177], ["Br", "2a", 0.8256, 0, 0.8819], ["Br", "2a", 0.8262, 0, 0.3793], ["Br", "2a", 0.9939, 0, 0.628], ["Br", "4b", 0.0836, 0.259, 0.3729], ["Br", "4b", 0.0883, 0.2443, 0.8736], ["Br", "4b", 0.2492, 0.2617, 0.6219], ["Br", "4b", 0.4094, 0.2579, 0.1237]], "relaxed_in": "r²SCAN+rVV10", "starting_structure": "a calculated one from the Alexandria database"}, "values": {"filled_shells": {"Cd 4d": {"electrons_per_atom": 10.0, "centre_eV": -6.81, "lower_mark_eV": -6.9, "upper_mark_eV": -6.7}, "Br 4p": {"electrons_per_atom": 5.7, "centre_eV": -1.1, "lower_mark_eV": -2.4, "upper_mark_eV": -0.2}}, "shares_within_0.3_eV_of_the_valence_band_top_percent": {"Br 4p": 96, "Cd 4d": 2, "Ca 3d": 1, "the rest": 1}, "shares_within_0.3_eV_of_the_conduction_band_bottom_percent": {"Br 4p": 16, "Ca 3d": 10, "the rest": 74}, "shares_of_the_highest_filled_state_percent": {"Br 4p": 97, "Cd 4d": 1, "Ca 3d": 1}, "shares_of_the_lowest_empty_state_percent": {"Br 4p": 13, "Ca 3d": 10, "the rest": 77}}, "ground_state": {"method": "r²SCAN+rVV10", "program": "our DFT code", "energy_above_hull_meV_per_atom": 17, "magnetic_order": "none"}, "notes_on_the_results": {"notes": ["The rest of the states lies in shells that aren't named, such as most elements' outer s, or in no orbital, as between the atoms. At the conduction-band bottom it is so large that the named shells are a poor description. Most metals' empty p shells aren't projected on, so their neighbours' counts and shares take in part of that weight."]}, "run_times": {"this_property": ["Our DFT code, r²SCAN+rVV10 single point with density of states, 2 runs (24 atoms, 48 k-points, 320-point k-mesh for the density of states): 86 to 89 s each on 16 vCPUs (AMD EPYC).", "Of these, the runs added for the analysis of the shells (methods run: r²SCAN+rVV10) used 24 vCPU-minutes.", "Of these, the runs added for the analysis of the band edges (methods run: r²SCAN+rVV10) used 23 vCPU-minutes.", "A calculation may also rest on runs that weren't added for it."]}}